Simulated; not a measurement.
{"formula": "CrPO4", "space_group": "Cmcm", "property": "a calculation that gave no result", "of": {"calculation": "magnetocrystalline anisotropy", "settings": {"functional": "r2SCAN", "self-consistent": false}}, "method": {"name": "magnetocrystalline anisotropy, for the crystal as relaxed in r²SCAN+U (U = 1 eV on Cr)", "program": "dft"}, "notes": ["The remaining notes are on the crystal's structure and ground state.", "In our tests on oxides, the gap in r²SCAN with a U missed measured ones by 0.5 eV on average, and was about as often too wide as too narrow.", "r²SCAN+U can choose the wrong magnetic order, or give one to a crystal that really has none."], "structure": {"cell": {"a": 5.174, "b": 7.778, "c": 6.166}, "sites": [["Cr", "4a", 0, 0, 0], ["P", "4c", 0, 0.3498, 0.25], ["O", "8f", 0, 0.2462, 0.0437], ["O", "8g", 0.2462, 0.4699, 0.25]], "relaxed_in": "r²SCAN+U (U = 1 eV on Cr)", "starting_structure": "a calculated one from the Materials Project"}, "ground_state": {"method": "r²SCAN+U", "program": "dft", "energy_above_hull_meV_per_atom": 0, "magnetic_order": "antiferromagnetic"}, "notes_on_the_results": {"notes": ["The anisotropy is not settled, since the spins' response to spin–orbit coupling comes out unstable. An unstable response may be the method's fault, or the calculated collinear order may be no minimum."]}, "run_times": {"this_calculation": ["r²SCAN single point with force-theorem magnetic anisotropy, stopped by an error, 3 runs (24 atoms, 40 k-points, spin-polarised): 15 to 64 s each on 16 vCPUs, summing to 2.2 min."]}}